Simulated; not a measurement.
{"formula": "CH2HgN5", "space_group": "P2_1/c", "property": "electronic permittivity and Born charges", "method": {"name": "HSE06 perturbation theory, with the ions held, on the structure from r²SCAN+rVV10", "program": "dft", "known_error": "In our tests of HSE06 on 19 crystals without moments, the electronic permittivity was typically 2% from the measured one, and at worst 35% too low, but no tested crystal was molecular or hydrogen-bonded."}, "notes": ["The indices and the reflectance, at normal incidence, hold well below the gap and above the vibrations, and the polarisability is by Clausius and Mossotti's relation. A single permittivity is a mean over directions, and the single index and the reflectance follow from the mean electronic permittivity. The principal indices are listed lowest first, and the birefringence is their spread.", "Tensors have x along a and y in the plane of a and b, and a Born tensor is that of the atom at its site's listed position, with a row for each direction of the field. An element's sites are numbered in the structure's order.", "The structure's stability wasn't tested in HSE06.", "The values leave out spin–orbit coupling.", "The remaining notes are on the crystal's structure and ground state.", "The gap in r²SCAN+rVV10 is typically 20 to 30% too narrow, by our tests."], "structure": {"cell": {"a": 5.073, "b": 13.016, "c": 6.613, "beta": 104.12}, "sites": [["Hg", "4e", 0.0498, 0.0948, 0.031], ["C", "4e", 0.4349, 0.7218, 0.2381], ["N", "4e", 0.2422, 0.1726, 0.6271], ["N", "4e", 0.3063, 0.2265, 0.1504], ["N", "4e", 0.2864, 0.6347, 0.1874], ["N", "4e", 0.3406, 0.6828, 0.6942], ["N", "4e", 0.4519, 0.1193, 0.7199], ["H", "4e", 0.1215, 0.6406, 0.0631], ["H", "4e", 0.3904, 0.5675, 0.1956]], "relaxed_in": "r²SCAN+rVV10", "starting_structure": "a measured one from the Crystallography Open Database"}, "values": {"electronic_permittivity": 3.33, "refractive_index": 1.83, "principal_refractive_indices": [1.589, 1.89, 1.975], "birefringence": 0.387, "reflectance_below_the_gap": 0.085, "electronic_polarisability_Å3_per_formula_unit": 11.1, "electronic_permittivity_tensor": [[3.35, 0, 0.43], [0, 3.9, 0], [0.43, 0, 2.75]], "born_charges_e": [{"site": "Hg", "mean": 1.68, "tensor": [[1.72, 0.27, 0.28], [-0.14, 2.14, -0.05], [0.33, 0.15, 1.19]]}, {"site": "C", "mean": 1.09, "tensor": [[1.12, 1.05, 0.44], [0.54, 1.66, 0.31], [0.18, 0.1, 0.48]]}, {"site": "N1", "mean": -0.35, "tensor": [[-0.98, -0.27, -0.4], [0.18, 0.5, 0.13], [-0.4, -0.2, -0.56]]}, {"site": "N2", "mean": -0.92, "tensor": [[-0.82, -0.68, -0.41], [0.03, -1.5, -0.03], [-0.24, -0.52, -0.44]]}, {"site": "N3", "mean": -1.24, "tensor": [[-1.49, -0.78, 0.04], [-0.79, -1.36, 0.19], [0.04, -0.01, -0.88]]}, {"site": "N4", "mean": -0.96, "tensor": [[-0.89, 0.25, -0.44], [-0.54, -1.34, -0.47], [-0.51, -0.07, -0.66]]}, {"site": "N5", "mean": -0.31, "tensor": [[0.17, 0.43, 0.34], [0.18, -0.92, 0.22], [0.31, 0.38, -0.16]]}, {"site": "H1", "mean": 0.57, "tensor": [[0.87, -0.08, 0.26], [0.03, 0.15, -0.16], [0.37, -0.06, 0.69]]}, {"site": "H2", "mean": 0.44, "tensor": [[0.3, -0.02, -0.1], [-0.02, 0.67, -0.2], [-0.06, -0.01, 0.34]]}]}, "ground_state": {"method": "r²SCAN+rVV10", "program": "dft", "energy_above_hull_meV_per_atom": 256, "magnetic_order": "none"}, "notes_on_the_results": {"notes": ["Light that passes straight through the layers has indices of 1.880 and 1.975, which differ by 0.095."]}, "run_times": {"this_property": ["HSE06 single point (36 atoms, 6 k-points): 25 s on 16 vCPUs (Intel Xeon).", "HSE06 DFPT permittivity and Born charges with their ground state (36 atoms, 6 k-points, further k-points of its own for the field's response): 1.9 min on 16 vCPUs (Intel Xeon).", "Together these used 37 vCPU-minutes."]}}